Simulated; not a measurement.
{"fragment": "CH3NH", "formula": "CH4N", "face": "β-Mo₂N(001)", "about": "Part of a network of reactions for the thermal atomic layer deposition of Mo2N on itself. The slab was cut from the crystal at rev-vdW-DF2's lattice (a = 4.244, c = 7.987 Å), and is 10.3 Å thick, with its lowest 67% of atoms held and Mo and N outermost. In rev-vdW-DF2 it had the lowest surface energy of 12 endings with the film's own formula, of 8 low-index faces that aren't polar, each in its smallest cell. In rev-vdW-DF2's tests of this slab with Cl, CO and an adatom, a finer k-mesh than the energies' moved an energy of adsorption by up to 0.03 eV (1.3%), a wider cell (where the site was the same) by 0.01 eV (0.4%), and more held layers by 0.01 eV (0.6%), where the percentages are of those energies' mean size. In rev-vdW-DF2 3.5% of the bulk crystal's phonon modes are imaginary, down to 125i cm⁻¹, so it may distort, though this slab didn't. By that functional's static energies this ending would take up more N wherever the film is stable, so a lone fragment here binds to a face that would probably be partly covered. Vibrations are taken on a rigid slab, so by the reduced mass the stretch of a bond to one of its N, other than H's, can be a quarter or more too low. The film is taken to be this form of the crystal, though it may grow in another, or be amorphous.", "method": "Plane-wave PAW DFT. rev-vdW-DF2 made the structures and vibrations, from starts that learned potentials proposed, and r²SCAN+rVV10, optB88-vdW and RPBE are single points on those structures. optB88-vdW is close kin to rev-vdW-DF2, so their agreement shows little, and RPBE has no dispersion, so it binds large fragments too weakly. A star marks what is adsorbed. Each fragment is alone in its cell on a clean face, where a film that grows is crowded and rough. Energies are electronic, with no zero-point energy unless they say so. The slab is Mo72N36, with its lowest 72 atoms held, in a cell of 1.08 nm² by 27.5 Å, with a dipole correction. Its k-mesh is 2×2 shifted for structures and 3×3 shifted for energies, which are extrapolated from a Gaussian smearing of 0.2 eV. Each energy had a search for lower electronic states. rev-vdW-DF2's also tested for a magnet, and the other methods have spin only where it found one. Free molecules and solids were relaxed in rev-vdW-DF2 too, in cells and meshes of their own, and each method has one cutoff for them and the slab. Atoms count as bonded within 1.22 times the sum of their covalent radii plus 0.1 Å, and hollows of different stacking aren't told apart. Wavenumbers are with the slab held still, so by the reduced mass the stretch of a bond to one of its atoms is too low, by up to about half where that atom is much the lighter.", "search": "The learned potential PET-MAD relaxed 40 starts, which were made by docking it at random sites. It then tried 16 changes to the lowest. Another learned potential relaxed 96 more starts. DFT relaxed 4 of the proposed structures.", "known_errors": ["Against 9 binding energies of H, O and small molecules on Ru, Rh and Ir, derived from measurements, the mean absolute error was 0.33 eV (29% of the mean size) in rev-vdW-DF2, 0.49 (43%) in r²SCAN+rVV10, 0.33 (29%) in optB88-vdW and 0.29 (25%) in RPBE. In rev-vdW-DF2, all of them were too strong. RPBE's error is mostly that of NH₃ and two alkanes, which it binds too weakly or not at all. In rev-vdW-DF2, 7 differences between them of over 0.2 eV (0.61 on average) were 25% off, and 100% had the right sign. So rev-vdW-DF2 missed our pass mark (0.2 eV and 25%, with differences under 50% off and 85% right in sign). Trends between faces are barely tested. No measured case had a halogen, a precursor or a large ligand, or was on Mo or a compound.", "A random 75 early fragments were searched again, about three times as hard and from another seed. In rev-vdW-DF2 that found a state over 0.1 eV lower (3% of a mean formation energy) in 6 of them, by at most 0.8 eV. The larger ones among them had had about 50 to 65 starts on PET-MAD, where later ones have 112."], "formation_energy_eV": {"reaction": "CH4(g) + NH3(g) → CH3NH* + 1.5 H2(g)", "rev-vdW-DF2": -0.17, "r²SCAN+rVV10": -0.14, "optB88-vdW": -0.23, "RPBE": 0.74, "range": "0.97 eV, 303% of their mean size (0.09 eV without RPBE)", "signs": "differ, but only by RPBE's"}, "in_rev-vdW-DF2": {"bonded": "N to 2 Mo", "bonds_to_the_slab_Å": {"N5–Mo(s)": [2.21, 2.22]}, "own_bonds_Å": {"C1–H2": 1.1, "C1–H3": 1.1, "C1–H4": 1.11, "C1–N5": 1.47, "N5–H6": 1.03}, "bader_charge_e": -0.48, "bader_charges_e": {"C1": 0.32, "H2": 0.01, "H3": 0.01, "H4": -0.04, "N5": -1.12, "H6": 0.34}, "work_function_eV": {"clean": 4.15, "with_it": 3.82}, "d_band_centre_of_the_bonded_atoms_when_clean_eV": -0.3, "largest_move_of_a_slab_atom_Å": 0.18, "wavenumbers_cm-1": "106 129 161 289 328 386 725 1012 1045 1088 1312 1376 1422 1433 2851 2922 2955 3350", "poses_and_their_eV_above_it_on_the_structures_mesh": [["N to 2 Mo", 0.0], ["N to 2 Mo", 0.03], ["N to 1 Mo", 0.23]], "structure_Å": "C1 0.00 0.00 2.42; H2 0.01 0.94 2.99; H3 0.03 -0.85 3.12; H4 -0.97 -0.05 1.89; N5 1.10 -0.06 1.45; H6 1.99 -0.04 1.97; Mo(s) 1.42 1.28 -0.29; Mo(s) 1.40 -1.49 -0.20"}, "run_times": ["a search for a fragment's poses with the learned potential PET-MAD (114 atoms): 293 s on 16 vCPUs (AMD EPYC).", "relaxations with a learned potential, and not DFT (114 atoms): 10 s on one shared H100.", "rev-vdW-DF2 relaxation of a slab, 5 runs (108 to 114 atoms): 56 to 483 s each on 16 vCPUs (AMD EPYC, Intel Xeon).", "rev-vdW-DF2 single point on a slab, with a search for lower electronic states, 3 runs (108 to 114 atoms): 31 to 1,487 s each on 16 vCPUs (AMD EPYC, Intel Xeon).", "r²SCAN+rVV10 single point on a slab, with a search for lower electronic states, 2 runs (108 to 114 atoms): 207 to 227 s each on 16 vCPUs (AMD EPYC).", "optB88-vdW single point on a slab, with a search for lower electronic states, 2 runs (108 to 114 atoms): 95 to 102 s each on 16 vCPUs (AMD EPYC, Intel Xeon).", "RPBE single point on a slab, with a search for lower electronic states, 2 runs (108 to 114 atoms): 78 to 122 s each on 16 vCPUs (AMD EPYC, Intel Xeon).", "rev-vdW-DF2 force constants of an adsorbate by finite differences in the DFT code (114 atoms): 2,432 s on 16 vCPUs (Intel Xeon)."]}